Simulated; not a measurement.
{"formula": "Rb2UO2Cl4·2H2O", "space_group": "P-1", "property": "Seebeck coefficient against doping and temperature", "of": {"carriers": "holes"}, "method": {"name": "Boltzmann equation at a constant relaxation time, on HSE06's bands with spin–orbit coupling, as our own script fitted them to its levels and r²SCAN's", "program": "The DFT code and BoltzTraP2 26.3.1", "known_error": "In our only tests with gaps over 1 eV in r²SCAN, on three oxides and TiCoSb, whose gaps reach 2.2 eV, it fell short of all 14 measured coefficients, typically by a third."}, "notes": ["BoltzTraP2 interpolated the bands from 78 k-points that symmetry leaves distinct, and misses further points near the edges by about 1 meV.", "Each mass is that of one parabolic band with as many holes and the same conductivity or Seebeck coefficient.", "The values without an axis are for grains of all orientations side by side. In so low a symmetry the axes are the conductivity's principal ones, which are found anew at each doping and temperature.", "While one sign of carrier conducts, the coefficient depends on how the relaxation time changes with energy, and not on its length. The second set of values has scattering in proportion to the density of states, which in doped crystals missed measurements by more, nearly always falling short, and sometimes had the wrong sign.", "Doping only moves the Fermi level in the static crystal's bands, which is crude at 10²¹ per cm³. Phonon drag and polarons are left out, and whether the crystal can be so doped or so heated isn't calculated.", "The remaining notes are on the crystal's structure and ground state.", "Where empty 5f levels set the gap, that in r²SCAN can be far narrower than a hybrid functional's, and we haven't tested it against measurement.", "With spin–orbit coupling a gap in r²SCAN is usually too narrow, so it needn't be nearer the real one than the gap without."], "caution": "Some of these results are doubtful; see the notes after them.", "values": {"net_doping_per_cm3": [1e+18, 1e+19, 1e+20, 1e+21], "seebeck_coefficient_microvolt_per_K": {"300 K": [678, 480, 284, 100], "600 K": [764, 565, 367, 175], "900 K": [818, 619, 421, 227]}, "seebeck_coefficient_with_scattering_by_density_of_states_microvolt_per_K": {"300 K": [616, 418, 223, 43], "600 K": [710, 512, 314, 120], "900 K": [767, 569, 371, 176]}, "seebeck_coefficient_by_axis_microvolt_per_K": {"best conducting": {"300 K": [677, 479, 282, 93], "600 K": [753, 555, 357, 162], "900 K": [801, 603, 405, 209]}, "second": {"300 K": [679, 481, 284, 100], "600 K": [776, 578, 381, 198], "900 K": [846, 648, 450, 259]}, "third": {"300 K": [682, 484, 292, 148], "600 K": [798, 600, 402, 205], "900 K": [844, 646, 447, 251]}}, "conductivity_over_relaxation_time_1e18_per_ohm_m_s": {"300 K": [0.0049, 0.049, 0.47, 3.3], "600 K": [0.0023, 0.023, 0.22, 1.9], "900 K": [0.0014, 0.014, 0.14, 1.3]}, "conductivity_over_relaxation_time_by_axis_1e18_per_ohm_m_s": {"best conducting": {"300 K": [0.01, 0.1, 0.99, 7.0], "600 K": [0.0046, 0.046, 0.45, 3.6], "900 K": [0.0027, 0.027, 0.26, 2.3]}, "second": {"300 K": [0.003, 0.03, 0.29, 2.0], "600 K": [0.0014, 0.014, 0.14, 1.2], "900 K": [0.00097, 0.0097, 0.097, 0.9]}, "third": {"300 K": [0.0015, 0.015, 0.14, 0.97], "600 K": [0.00086, 0.0086, 0.085, 0.74], "900 K": [0.00062, 0.0062, 0.061, 0.56]}}, "fermi_level_below_the_valence_band_top_eV": {"300 K": [-0.15, -0.09, -0.03, 0.05], "600 K": [-0.37, -0.25, -0.13, 0.0], "900 K": [-0.61, -0.43, -0.25, -0.07]}, "conductivity_mass_in_electron_masses": {"300 K": [5.7, 5.8, 6.0, 8.4], "600 K": [12, 12, 13, 15], "900 K": [20, 20, 20, 22]}, "seebeck_mass_in_electron_masses": {"300 K": [4.2, 4.2, 4.1, 3.6], "600 K": [4.0, 4.0, 4.0, 3.9], "900 K": [4.1, 4.1, 4.1, 4.0]}, "highest_power_factor_over_relaxation_time_1e10_W_per_m_K2_s": {"300 K": 4.9, "600 K": 5.7, "900 K": 6.5}, "doping_at_that_power_factor_per_cm3": {"300 K": 3e+20, "600 K": 8e+20, "900 K": 1e+21}, "seebeck_coefficient_at_that_power_factor_microvolt_per_K": {"300 K": 182, "600 K": 194, "900 K": 227}, "gap_of_these_bands_eV": 3.94}, "structure": {"cell": {"a": 6.834, "b": 6.916, "c": 7.444, "alpha": 91.94, "beta": 100.98, "gamma": 118.91}, "sites": [["Rb", "2i", 0.4301, 0.7588, 0.2571], ["U", "1a", 0, 0, 0], ["O", "2i", 0.2497, 0.9836, 0.9882], ["O", "2i", 0.2502, 0.7701, 0.5767], ["H", "2i", 0.1017, 0.7586, 0.5691], ["H", "2i", 0.2536, 0.6684, 0.6615], ["Cl", "2i", 0.1692, 0.3831, 0.8588], ["Cl", "2i", 0.2074, 0.2236, 0.3431]], "relaxed_in": "r²SCAN", "starting_structure": "a measured one from the Crystallography Open Database"}, "ground_state": {"method": "r²SCAN", "program": "dft", "energy_above_hull_meV_per_atom": 0, "magnetic_order": "none"}, "notes_on_the_results": {"notes": ["The holes are so heavy that they may hop rather than move in bands, which the calculation assumes.", "The bands are r²SCAN's, corrected by a fit to HSE06's own levels at 56 k-points. Near the edges the fit misses a point that is left out of it by about 13 meV, on average.", "The bands have a gap of 3.94 eV, against a gap of 2.34 eV in r²SCAN with spin–orbit coupling. HSE06 places f bands only roughly, so these results would be unreliable if the narrow f bands of U lay near a band edge, which this calculation doesn't tell.", "Within 0.3 eV of their top, the valence bands have maxima at Γ (one valley), at a point near k = (0.06, 0.17, 0.23) (2 valleys, 0.12 eV lower), at the zone-boundary point k = (0, 0.5, 0) (one valley, 0.20 eV lower) and at a point near k = (−0.04, 0.42, 0.3) (2 valleys, 0.27 eV lower). Here k is in the reciprocal axes of the conventional cell. Near the valence band's top the fit misses one of HSE06's own levels by 30 meV, so a valley there may be only the fit's, and the holes' masses and coefficients may be well off. Valleys with a barrier of under 15 meV between them count as one.", "The highest power factor is sought among the dopings of 10¹⁷ to 10²¹ per cm³ that give the coefficient the carriers' own sign, and leave the Fermi level within 0.5 eV of the gap. At 900 K it is still rising at one of those limits."]}, "run_times": {"this_property": ["r²SCAN+SOC single point with band energies, 4 runs (15 atoms, 48 k-points): from 15 s (bands at 11 k-points) to 29 s (bands at 36 k-points) on 16 vCPUs, summing to 85 s.", "Gaussian-process model of a hybrid's correction to the bands, 4 runs: 1 to 2 s each on 4 vCPUs (AMD EPYC), summing to 5 s.", "HSE06+SOC single point with band energies, 3 runs (15 atoms, 18 k-points, light settings): from 15 min (bands at 14 k-points) to 26 min (bands at 18 k-points) on 16 vCPUs (Intel Xeon), summing to 55 min.", "BoltzTraP2, band interpolation and Boltzmann transport (15 atoms, 15 bands, 78 irreducible k-points): 5 s on 4 vCPUs (AMD EPYC).", "BoltzTraP2, band interpolation and search for valleys (15 atoms, 15 bands, 78 irreducible k-points): 2 s on 4 vCPUs (AMD EPYC).", "Together these used 15 vCPU-hours."]}}